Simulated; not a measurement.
{"formula": "ZnSnF4", "space_group": "C2/c", "property": "Bader charges", "method": {"name": "r²SCAN, with Bader's analysis of the density", "program": "our DFT code", "known_error": "In our tests on over 100 crystals, our DFT code's and VASP's mean charges of an element differed by 0.01 e in the median, and by about 0.3 e at most, in perchlorates, where our DFT code's match a calculation with all the electrons."}, "notes": ["A Bader charge is not an oxidation state: in a salt it's usually smaller, and in an alloy it also counts how the atoms share the space.", "Our own script averages the atoms' charges, and gives any maximum of the density on a bond between two like atoms of a non-metal or metalloid to those atoms.", "The values leave out spin–orbit coupling.", "The remaining notes are on the crystal's structure and ground state.", "The gap of a halide in r²SCAN is typically 25 to 35% too narrow, by our tests."], "caution": "The crystal's structure or ground state is in some doubt; see the notes after the results.", "values": {"mean_charges_e": {"Zn": 1.51, "Sn": 1.67, "F": -0.8}, "mean_basin_volumes_Å3": {"Zn": 8.9, "Sn": 19.9, "F": 13.9}}, "structure": {"cell": {"a": 7.221, "b": 11.169, "c": 5.099, "beta": 124.83}, "sites": [["Zn", "4e", 0, 0.0795, 0.25], ["Sn", "4e", 0, 0.6459, 0.25], ["F", "8f", 0.1425, 0.2108, 0.1378], ["F", "8f", 0.2056, 0.0409, 0.7122]], "relaxed_in": "r²SCAN", "starting_structure": "a calculated one from the Alexandria database"}, "ground_state": {"method": "r²SCAN", "program": "our DFT code", "energy_above_hull_meV_per_atom": 64, "magnetic_order": "none"}, "notes_on_the_results": {"notes": ["The remaining notes are on the crystal's structure and ground state.", "Another structure of this formula, one from Alexandria in space group P-1, lies 44 meV per atom below the crystal."]}, "run_times": {"this_property": ["Our DFT code, r²SCAN single point with Bader charges (12 atoms, 240 k-points): 14 s on 4 vCPUs (AMD EPYC)."]}}